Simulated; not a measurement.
{"formula": "CsGaCrF6", "space_group": "Imma", "property": "electric field gradients and quadrupole couplings", "method": {"name": "r²SCAN+U (U = 1 eV on Cr)", "program": "dft", "known_error": "In our tests on 74 crystals, none a known magnet or with a U, 83 quadrupole couplings lay typically 10% from the measured ones, but small ones can be far off, and in four salts with nearly degenerate d orbitals Fe's Mössbauer splittings were mostly 1.6 to 3 times too large."}, "notes": ["The gradients are for atoms at rest. Vzz is the tensor's principal value of largest size. A coupling is the size of eQVzz/h, for the isotope's tabulated quadrupole moment Q (Stone, IAEA, INDC(NDS)-0833, 2021). A site's number counts its element's sites in the structure's order.", "The gradients are those of the magnetic state, whose order, uneven filling of the orbitals or slight distortion can give a site a gradient or an asymmetry that the structure's symmetry forbids. Where it makes a site's atoms differ, the largest is given. An NQR line leaves out the hyperfine field of that order, which would split it.", "The remaining notes are on the crystal's structure and ground state.", "In our tests on five chlorides and bromides, the gap in r²SCAN with a U was up to 1.5 eV too narrow. We have tested no fluoride, whose gap may be several eV too narrow.", "r²SCAN+U can choose the wrong magnetic order, or give one to a crystal that really has none."], "caution": "The crystal's structure or ground state is in some doubt; see the notes after the results.", "values": {"sites": {"Cs": {"Vzz_1e21_V_per_m2": 3.12, "asymmetry": 0.23, "isotope": "133Cs", "quadrupole_coupling_size_MHz": 0.258, "highest_NQR_line_MHz": 0.055}, "Ga": {"Vzz_1e21_V_per_m2": 5.31, "asymmetry": 0.02, "Vzz_axis": "towards a neighbouring F", "isotope": "69Ga", "quadrupole_coupling_size_MHz": 21.9, "highest_NQR_line_MHz": 11.0}, "Cr": {"Vzz_1e21_V_per_m2": 9.87, "asymmetry": 0.07, "isotope": "53Cr", "quadrupole_coupling_size_MHz": 35.8, "highest_NQR_line_MHz": 17.9}, "F1": {"Vzz_1e21_V_per_m2": 7.5, "asymmetry": 0.56}, "F2": {"Vzz_1e21_V_per_m2": 12.4, "asymmetry": 0.15}, "F3": {"Vzz_1e21_V_per_m2": 9.29, "asymmetry": 0.35}}}, "structure": {"cell": {"a": 7.229, "b": 7.528, "c": 10.459}, "sites": [["Cs", "4e", 0, 0.25, 0.6335], ["Ga", "4a", 0, 0, 0], ["Cr", "4c", 0.25, 0.25, 0.25], ["F", "4e", 0, 0.25, 0.3254], ["F", "4e", 0, 0.25, 0.9595], ["F", "16j", 0.1841, 0.0308, 0.124]], "relaxed_in": "r²SCAN+U (U = 1 eV on Cr)", "starting_structure": "a calculated one from the Alexandria database"}, "ground_state": {"method": "r²SCAN+U", "program": "dft", "energy_above_hull_meV_per_atom": 12, "magnetic_order": "ferromagnetic", "kind_of_order_is_decided_in_this_method": false}, "notes_on_the_results": {"notes": ["Among the atoms of Ga, Vzz lies along 2 different directions.", "By Löwdin's projections, Ga's p orbital along the axis of Vzz holds 0.37 electrons, and the two across it 0.38 each on average. These counts move charge from anions to cations, so they compare only between sites with like neighbours, and to about 0.03 electron. In our tests an imbalance of under 0.2 electron followed the gradient poorly.", "The remaining notes are on the crystal's structure and ground state.", "The magnetic order is undecided, since the lowest states are too close to rank with confidence.", "The gap depends on the order: in r²SCAN+U and on the same k-points, another state, with opposed spins and no net moment, has a gap that is 0.19 eV wider.", "The electrons with a U may settle in several states, and this is the lowest that a search found in this cell."]}, "run_times": {"this_property": ["r²SCAN+U single point with electric field gradients (18 atoms, 192 k-points, spin-polarised): 26 s on 16 vCPUs (Intel Xeon).", "r²SCAN+U single point (18 atoms, 192 k-points, spin-polarised): 52 s on 16 vCPUs (Intel Xeon).", "Together these used 21 vCPU-minutes."]}}